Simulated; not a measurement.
{"formula": "La2Mg3Ni2Al", "space_group": "Cm", "property": "relaxed structure and formation energy", "method": {"name": "r²SCAN", "program": "dft", "known_error": "On alloys and other crystals with few anions or none in our tests, it missed measured formation enthalpies by 0.05 eV per atom and volumes by 1.5% on average. Its competing phases and elements may have used any of our builds. Put on one zero, their energies agreed within 0.13 meV per atom in nine of ten, but about one magnetic run in fifty ended in another state."}, "notes": ["A learned potential took the relaxation's first steps, and DFT finished it. No distortion of lower symmetry was looked for, except any that an order of spins or orbitals brings, so the crystal may be unstable against one.", "The hull is built from a list of measured and predicted phases of these elements, in the same method. Most of those were relaxed by a learned potential and then loosely by DFT, which in a few left the potential's cell as it was.", "In our tests the cohesive energies of 22 transition metals missed by 0.4 eV per atom on average, and a compound carries its elements' errors in proportion.", "The states at the Fermi level are averaged over about 0.1 eV.", "A label such as La1 counts that element's sites, in the structure's order.", "Our list of phases has no other structure of this formula, so none was compared."], "values": {"formation_energy_eV_per_atom": -0.309, "energy_above_hull_meV_per_atom": 17, "cohesive_energy_eV_per_atom": 3.55, "band_gap_eV": 0.0, "states_at_fermi_level_per_eV_per_atom": 0.43, "unenhanced_sommerfeld_coefficient_mJ_per_K2_per_mol_of_atoms": 1.0, "density_g_per_cm3": 4.81, "volume_Å3_per_atom": 21.37, "magnetic_order": "none", "dimensions_of_bonding": 3, "is_polar": true, "nearest_neighbours_Å": {"La–Ni": 2.55, "Ni–Al": 2.56, "Mg–Ni": 2.61}, "neighbours": {"La1": "3 Ni (1 at 2.55 and 2 at 3.27 Å), 3 Al (1 at 3.22 and 2 at 3.39 Å), 7 Mg (1 at 3.30, 4 at 3.38 and 2 at 3.44 Å) and 1 La at 3.95 Å", "La2": "3 Ni (1 at 2.77 and 2 at 3.11 Å), 8 Mg at 3.19 to 3.49 Å, 2 Al at 3.36 Å and 1 La at 3.95 Å", "Mg1": "3 Ni (2 at 2.83 and 1 at 2.85 Å), 4 Mg (2 at 2.97, 1 at 3.09 and 1 at 3.29 Å) and 5 La (1 at 3.30, 2 at 3.44 and 2 at 3.46 Å)", "Mg2": "3 Ni (1 at 2.61 and 2 at 2.69 Å), 3 Al (2 at 2.96 and 1 at 3.30 Å), 1 Mg at 3.09 Å and 5 La (1 at 3.19, 2 at 3.38 and 2 at 3.39 Å)", "Mg3": "3 Ni at 2.79 Å, 3 Mg (2 at 2.97 and 1 at 3.29 Å), 1 Al at 3.02 Å and 5 La (1 at 3.30, 2 at 3.38 and 2 at 3.49 Å)", "Ni1": "3 La (1 at 2.55 and 2 at 3.27 Å), 4 Mg (1 at 2.61, 2 at 2.79 and 1 at 2.85 Å) and 2 Al at 2.61 Å", "Ni2": "1 Al at 2.56 Å, 5 Mg (2 at 2.69, 1 at 2.79 and 2 at 2.83 Å) and 3 La (1 at 2.77 and 2 at 3.11 Å)", "Al": "3 Ni (1 at 2.56 and 2 at 2.61 Å), 4 Mg (2 at 2.96, 1 at 3.02 and 1 at 3.30 Å) and 5 La (1 at 3.22, 2 at 3.36 and 2 at 3.39 Å)"}, "lowest_mixture_of_other_formulas": [{"formula": "LaMg3", "space_group": "Fm-3m", "share_of_atoms": 0.5, "formation_energy_eV_per_atom": -0.152, "structure_is_from": "the Materials Project"}, {"formula": "LaNi2Al", "space_group": "R-3m", "share_of_atoms": 0.5, "formation_energy_eV_per_atom": -0.5, "structure_is_from": "Alexandria"}], "energy_above_that_mixture_meV_per_atom": 17}, "structure": {"cell": {"a": 9.962, "b": 4.376, "c": 7.843, "beta": 90.43}, "sites": [["La", "2a", 0, 0, 0], ["La", "2a", 0.1042, 0, 0.5156], ["Mg", "2a", 0.3905, 0, 0.3068], ["Mg", "2a", 0.3907, 0, 0.7013], ["Mg", "2a", 0.7083, 0, 0.1963], ["Ni", "2a", 0.2556, 0, 0.985], ["Ni", "2a", 0.8264, 0, 0.5197], ["Al", "2a", 0.7117, 0, 0.811]], "relaxed_in": "r²SCAN", "before_relaxation": {"source": "a calculated one from the Open Quantum Materials Database", "space_group": "Cm", "cell": {"a": 10.019, "b": 4.283, "c": 8.01, "beta": 90.55}, "sites": [["La", "2a", 0, 0, 0], ["La", "2a", 0.1126, 0, 0.5174], ["Mg", "2a", 0.3983, 0, 0.3095], ["Mg", "2a", 0.3982, 0, 0.7016], ["Mg", "2a", 0.7091, 0, 0.1978], ["Ni", "2a", 0.2667, 0, 0.9878], ["Ni", "2a", 0.8235, 0, 0.5212], ["Al", "2a", 0.7134, 0, 0.813]]}}, "notes_on_the_results": {"notes": ["The formation energy is relative to double hcp La, hcp Mg, ferromagnetic fcc Ni and fcc Al.", "No lower state came from starting with parallel or opposed spins."]}, "run_times": {"relaxation_and_ground_state": ["The learned potential PET-OMat, first guess at the structure, which DFT may not use (8 atoms): 9 s on 4 vCPUs (Intel Xeon).", "r²SCAN single point, 4 runs (8 atoms): from 16 s (240 k-points, light settings) to 22 s (243 k-points, light settings) on 4 vCPUs (AMD EPYC), summing to 79 s.", "r²SCAN single point, 9 runs: from 12 s (8 atoms, 243 k-points, spin-polarised, light settings) to 19 s (16 atoms, 120 k-points, spin-polarised, light settings) on 16 vCPUs (AMD EPYC), summing to 2.3 min.", "r²SCAN relaxation (8 atoms, 240 k-points, 6 steps): 17 s on 16 vCPUs (AMD EPYC).", "r²SCAN single point with band energies (8 atoms, 288 k-points, bands at 377 k-points): 18 s on 16 vCPUs (AMD EPYC).", "Together these used 52 vCPU-minutes."]}}